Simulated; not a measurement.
{"formula": "K3MnO4", "space_group": "I-42m", "property": "effective masses", "method": {"name": "r²SCAN+U without spin–orbit coupling or phonons, as the bare bands' conductivity masses, averaged over each edge's carriers at 300 K", "program": "The DFT code and BoltzTraP2 26.3.1"}, "notes": ["A carrier's mass is the harmonic mean over directions.", "The distance to the next band is the least at one k-point, among the states within 0.1 eV of the edge.", "The moments are held in their order, which a real crystal may have lost at 300 K. Another order, even of nearly the same energy, can halve or double a heavy mass.", "Values are capped at 50 mₑ. A heavier mass is only rough, and the interpolation's noise can make it far too light.", "These masses can depend strongly on the U, and with the same U two codes differed by a quarter in one of our tests. Real carriers in such a crystal may hop as small polarons, which are left out.", "The remaining notes are on the crystal's structure and ground state.", "A real form can lie above another if it is made at high pressure or temperature. DFT can also misrank two forms, as r²SCAN puts rutile above anatase, and hcp Co above bcc.", "In our tests on oxides, the gap in r²SCAN with a U missed measured ones by 0.5 eV on average, and was about as often too wide as too narrow.", "r²SCAN+U can choose the wrong magnetic order, or give one to a crystal that really has none."], "caution": "Some of these results are doubtful; see the notes after them.", "values": {"electron_mass_mₑ": 6.1, "electron_masses_by_direction_mₑ": {"in the ab plane": 5.0, "along c": 11}, "electron_density_of_states_mass_mₑ": 7.6, "effective_density_of_conduction_states_at_300_K_per_cm3": 5.2e+20, "distance_to_the_next_conduction_band_of_its_spin_eV": 0.0, "hole_mass_mₑ": 6.0, "hole_masses_by_direction_mₑ": {"in the ab plane": 4.0, "along c": "over 50"}, "hole_density_of_states_mass_mₑ": 7.5, "effective_density_of_valence_states_at_300_K_per_cm3": 5.1e+20, "distance_to_the_next_valence_band_of_its_spin_eV": 0.06}, "structure": {"cell": {"a": 6.497, "c": 6.925}, "sites": [["K", "2a", 0, 0, 0], ["K", "4d", 0, 0.5, 0.25], ["Mn", "2b", 0, 0, 0.5], ["O", "8i", 0.1516, 0.1516, 0.3599]], "relaxed_in": "r²SCAN+U (U = 1.7 eV on Mn)", "starting_structure": "a calculated one from the Materials Project"}, "ground_state": {"method": "r²SCAN+U", "program": "dft", "energy_above_hull_meV_per_atom": 67, "magnetic_order": "antiferromagnetic"}, "notes_on_the_results": {"notes": ["Holes: 4.00 mₑ in the ab plane and 310 along c, with a harmonic mean of 5.97. Their density-of-states mass, with all bands and valleys, is 7.46 mₑ. At the edge's own wavevector, the next band of its spin lies 0.14 eV lower. Among the states within 0.1 eV of the edge, that vertical distance falls to about 0.06 eV.", "The magnetic cell is twice as large as the crystal's primitive cell. That folds the bands, so the next band can be the same one, brought from another wavevector.", "The remaining notes are on the crystal's structure and ground state.", "The crystal lies 67 meV per atom above another structure of this formula, one built by analogy with a form of K₃CrO₄, in space group Pnma."], "on_the_method": {"known_error": "We have no test on magnets or on bands as narrow as its electrons' and holes', whose masses depend strongly on the functional and the U, and whose real carriers often hop as small polarons."}}, "run_times": {"this_property": ["r²SCAN+U single point with band energies, 4 runs (16 atoms, 128 k-points, spin-polarised): from 24 s (bands at 30 k-points) to 72 s (bands at 320 k-points) on 16 vCPUs (AMD EPYC), summing to 3.3 min.", "BoltzTraP2, band interpolation and Boltzmann transport (16 atoms, 10 bands, 155 irreducible k-points): 4 s on 4 vCPUs (Intel Xeon).", "Together these used 53 vCPU-minutes."]}}